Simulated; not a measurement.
{"formula": "BaTe4O9", "space_group": "C2/c", "property": "the electronic and static permittivities, Born charges and optical vibrations at Γ", "method": {"name": "the dielectric response, starting from the crystal as relaxed in r²SCAN+D4", "program": "our DFT code", "run_in": "r²SCAN+D4", "as_run": ["Our DFT code calculated the response to a field by perturbation theory in r²SCAN, and the vibrations at Γ from displacements in r²SCAN+D4, for the relaxed crystal."], "by_quantity": ["birefringence: r²SCAN, of the electrons alone, at long wavelengths; in size", "electronic permittivity: r²SCAN", "refractive index: r²SCAN, of the electrons alone, at long wavelengths"], "in_general": "Perturbation theory gives the electronic permittivity and, except in most magnets, the Born charges. Where it can't take the ground state's functional, another stands in. Harmonic vibrations give the ions' part. Against measurements, r²SCAN's electronic permittivity was typically 5% off (HSE06's 2%), at worst 31% high or 66% low, and the top frequency 3%. Across 120 crystals, r²SCAN's static permittivity was typically 4% off below 20, and 21% above. Our DFT code gives the electrons' response and force constants. A repeat uses VASP. Our own scripts take slopes where runs give only forces or Berry phases, impose symmetry and sum rules, find the modes, and apply Gonze and Lee's formulas."}, "notes": ["Our DFT code calculated the response to a field by perturbation theory in r²SCAN, and the vibrations at Γ from displacements in r²SCAN+D4, for the relaxed crystal."], "structure": {"cell": {"a": 19.475, "b": 4.51, "c": 23.194, "beta": 113.12}, "sites": [["Ba", "8f", 0.2091, 0.2179, 0.1599], ["Te", "8f", 0.0374, 0.3224, 0.6521], ["Te", "8f", 0.0835, 0.3431, 0.5095], ["Te", "8f", 0.111, 0.1737, 0.2811], ["Te", "8f", 0.1973, 0.0112, 0.4495], ["O", "8f", 0.0069, 0.4935, 0.0565], ["O", "8f", 0.0577, 0.2802, 0.1819], ["O", "8f", 0.0877, 0.217, 0.7457], ["O", "8f", 0.112, 0.2567, 0.4347], ["O", "8f", 0.1254, 0.2625, 0.6417], ["O", "8f", 0.1372, 0.3123, 0.0322], ["O", "8f", 0.1659, 0.072, 0.8602], ["O", "8f", 0.2022, 0.2357, 0.2762], ["O", "8f", 0.2384, 0.1768, 0.5517]], "relaxed_in": "r²SCAN+D4", "starting_structure": "a measured one from the Crystallography Open Database"}, "values": {"electronic_permittivity": "4.15 (in r²SCAN)", "static_permittivity": 18.2, "refractive_index": "2.038 (in r²SCAN)", "birefringence": "0.179 (in r²SCAN)", "lowest_optical_vibration_at_Γ_in_cm⁻¹": 21, "highest_vibration_at_Γ_without_the_longitudinal_shift_in_cm⁻¹": 793, "highest_vibration_at_Γ_with_the_longitudinal_shift_in_cm⁻¹": 795}, "notes_on_the_results": {"notes": ["Electronic permittivity ε∞, with the ions held: 3.89 along b, and from 3.94 to 4.63 in the plane of a and c, with a mean of 4.15. Well below the gap and above the vibrations, the mean gives a refractive index of 2.038, and the birefringence is 0.179.", "Born charges in e, as means over directions, with their range over an element's sites: Ba +2.81, Te +4.13 to +4.23, O −2.60 to −1.76.", "Static permittivity, with the ions free and the cell held: 9.81 along b, and from 13.1 to 31.7 in the plane of a and c, with a mean of 18.2. Of the 14.0 that the ions add to the mean, 2.26 comes from the vibration at 253 cm⁻¹ (kinetic energy 80% O and 19% Te) and 1.51 from that at 113 cm⁻¹ (66% Te and 32% O). The lowest vibration that adds 0.1 or more is at 38 cm⁻¹ (77% Te and 20% O), and adds 0.20. The polar vibrations' mean frequency, weighted by what each adds and taken over inverse squares, is 105 cm⁻¹.", "Optical vibrations at Γ, without the longitudinal shift, run from 21 to 793 cm⁻¹, and number 165. The lowest one's kinetic energy is 73% Te and 19% O, and the highest one's 90% O and 10% Te. With the field that a long polar wave brings, the highest frequency in any direction is 795 cm⁻¹."]}, "run_times": {"this_calculation": ["Our DFT code, r²SCAN+D4 finite-difference Γ-point phonons with their ground state (56 atoms, 12 k-points): 14 min on 16 vCPUs (AMD EPYC).", "Our DFT code, r²SCAN DFPT permittivity and Born charges with their ground state (56 atoms, 12 k-points, further k-points of its own for the field's response): 66 s on 16 vCPUs (AMD EPYC).", "Together these used 3.9 vCPU-hours."]}}